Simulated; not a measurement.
{"formula": "Fe2GaSi", "space_group": "P4/mmm", "property": "electron–phonon coupling and superconductivity", "method": {"name": "An attempt at harmonic phonons and their coupling to the electrons by linear response in r²SCAN, without spin–orbit coupling, and then at the isotropic Eliashberg equations, with an assumed μ* of 0.13, the conventional value (arXiv:cond-mat/9604124), which we take at the phonons' root mean square energy", "program": "dft", "known_error": "In our tests on 39 superconductors it gave 0.3 to 5.5 times the measured transition temperature, and typically 1.3 times, on 20 its λ was typically 1.5 times the value inferred from experiment, and a few metals that hardly superconduct, or don't, got transitions of up to 12 K."}, "notes": ["The DFT code relaxed the crystal again in r²SCAN, where its volume is the same. Linear response gave its harmonic phonons and their coupling to the electrons, on a mesh that stands for a supercell 11 Å wide. The electrons' smearing of 0.4 eV, with which the phonons were calculated, can hide a weak charge-density wave. For the sums over the Fermi surface, the phonons and their coupling were interpolated onto a much denser mesh.", "The remaining notes are on the crystal's structure and ground state.", "r²SCAN puts the magnetic metals Cr, Fe and Co too low in energy beside many of their compounds, so one that has been made can seem unstable, most of all where that element is among its competing phases."], "caution": "Some of these results are doubtful; see the notes after them.", "structure": {"cell": {"a": 2.771, "c": 5.665}, "sites": [["Fe", "2g", 0, 0, 0.2667], ["Ga", "1c", 0.5, 0.5, 0], ["Si", "1d", 0.5, 0.5, 0.5]], "relaxed_in": "r²SCAN", "starting_structure": "a calculated one from the Alexandria database"}, "values": {"electron_phonon_coupling_lambda": null, "superconducting_temperature_K": null}, "ground_state": {"method": "r²SCAN", "program": "dft", "energy_above_hull_meV_per_atom": 141, "magnetic_order": "ferromagnetic", "kind_of_order_is_decided_in_this_method": false}, "notes_on_the_results": {"notes": ["No value is given. The ground state has moments, which a run in PBEsol didn't keep, and this calculation is of the crystal without them.", "The run's numbers follow all the same. They may be far off.", "Coupling: λ = 0.24, with 0.90 states per eV per atom at r²SCAN's Fermi level. The density of states is averaged over much less than 0.1 eV, and a mean over that range differs from it. The phonons that couple have a logarithmic mean of 26.2 meV and a root mean square of 29.2 meV, so λ⟨ω²⟩ = 209 meV². That product goes inversely as the mass of the atoms that move, so it weighs light atoms most, and compares the strength of scattering only between crystals of like masses. The highest phonon is 50.3 meV.", "Phonons under 27.0 meV give half of λ. By wavevector, the 34% of the zone that couples most strongly gives half. The three lowest of the 12 branches give 34%. By the atoms that move, Fe gives 0.13, Ga gives 0.07 and Si gives 0.04.", "Transition: the isotropic Eliashberg equations give none down to 0.1 K with an assumed repulsion of μ* = 0.13, or even 0.10.", "The coupling makes the electrons 1 + λ = 1.24 times as heavy, and with that their heat capacity over the temperature is γ = 10.59 mJ/(mol K²) per formula unit. The bands alone give a plasma energy of E = 5.2 eV and a Fermi speed of v = 0.36 × 10⁶ m/s, in the mean over directions. With no isotropic transition, no gap, penetration depth or coherence length is given.", "With an eighth of the points on the mesh for the Fermi surface, λ comes out within 1%. The full mesh's density of states is within 3% of the converged one. The phonons' own mesh wasn't refined.", "The remaining notes are on the crystal's structure and ground state.", "The magnetic order is undecided, since the lowest states are too close to rank with confidence. DFT often gives a metal weak moments that the real one lacks, so this one's may not be real."]}, "run_times": {"this_property": ["r²SCAN single point (4 atoms, 192 k-points): 7 s on 4 vCPUs (Intel Xeon).", "r²SCAN relaxation (4 atoms, 968 k-points, 3 steps): 5 s on 4 vCPUs (AMD EPYC).", "r²SCAN relaxation (4 atoms, 4,624 k-points, 4 steps): 10 s on 16 vCPUs (Intel Xeon).", "r²SCAN DFPT electron–phonon coupling with its ground state, Boltzmann resistivity and Eliashberg equations (4 atoms, 864 k-points, 32-point q-mesh, 16,384-point fine k- and q-mesh): 5.8 min on 16 vCPUs (AMD EPYC).", "Together these used 96 vCPU-minutes."]}}